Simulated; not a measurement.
{"formula": "Sc5Pd6Zn", "space_group": "Immm", "property": "orbital make-up of the electronic states", "method": {"name": "r²SCAN, with Löwdin's projections of the states", "program": "our DFT code", "known_error": "In our tests on 61 crystals, our DFT code and VASP agreed within 0.05 eV on a centre and 1 point on a share nine times in ten, but another choice of orbitals often changes a share by 10 to 60% of itself, and typically moves a centre by 0.1 eV, or by 0.3 for an early metal's d and 0.7 for a metal's p."}, "notes": ["Our DFT code projects the states on free atoms' orbitals, made orthogonal by Löwdin's method, and our own script averages over energy, so counts and shares are approximate.", "A shell's centre is the mean energy of the middle 80% of its filled states, over all its element's atoms, and its marks are the means around their 10% and 90% points. Its count includes its share of the bonds, so a formally empty shell has one too.", "In our tests against measurement (in arXiv:1505.05245 and arXiv:2007.11150), r²SCAN put the d states of Zn and Cd 1.6 to 3.2 eV too high.", "Energies are from the Fermi level, and states are counted down to −12 eV, or −17 for Sc 3d and Zn 3d. A shell may have gaps between its marks, so its centre is a mean and needn't be a level. Weight in a distant band can pull a mark far out, and the centre too.", "Densities of states are of both spins, and are converged to about 5%, except beside narrow peaks and in dips. Those at the Fermi level are averaged over about 0.1 eV, so beside a steep edge they take in its tail.", "The rest of the states lies in shells that aren't named, such as most elements' outer s, or in no orbital, as between the atoms. Most metals' empty p shells aren't projected on, so their neighbours' counts and shares take in part of that weight.", "The d shell of Sc is wide enough to take in part of the neighbours' states, so its weight in the filled states and at the Fermi level can be too high."], "values": {"filled_shells": {"Sc 3d": {"electrons_per_atom": 1.8, "centre_eV": -2.54, "lower_mark_eV": -4.7, "upper_mark_eV": -0.3}, "Pd 4d": {"electrons_per_atom": 9.3, "centre_eV": -3.67, "lower_mark_eV": -4.6, "upper_mark_eV": -2.5}, "Zn 3d": {"electrons_per_atom": 10.0, "centre_eV": -7.26, "lower_mark_eV": -7.3, "upper_mark_eV": -7.1}}, "states_at_the_fermi_level_per_eV_per_atom": 0.52, "mean_states_per_eV_per_atom_in_ranges_from_the_fermi_level": {"−1.5 to 0 eV": 0.44, "−0.3 to 0 eV": 0.57, "0 to 0.3 eV": 0.56, "0 to 1.5 eV": 0.91}, "shares_at_the_fermi_level_percent": {"Sc 3d": 50, "Pd 4d": 16, "the rest": 34}, "states_at_the_fermi_level_per_eV_per_atom_of_its_element": {"Sc 3d": 0.63, "Pd 4d": 0.17, "Zn 3d": 0.006}}, "structure": {"cell": {"a": 4.6, "b": 6.524, "c": 13.752}, "sites": [["Sc", "2a", 0, 0, 0], ["Sc", "4i", 0, 0, 0.342], ["Sc", "4j", 0.5, 0, 0.1695], ["Pd", "4h", 0, 0.259, 0.5], ["Pd", "8l", 0, 0.2489, 0.1669], ["Zn", "2d", 0.5, 0, 0.5]], "relaxed_in": "r²SCAN", "starting_structure": "a calculated one from the Alexandria database"}, "ground_state": {"method": "r²SCAN", "program": "our DFT code", "energy_above_hull_meV_per_atom": 23, "magnetic_order": "none"}, "notes_on_the_results": {"notes": ["Within 1.5 eV of the Fermi level the density of states, per eV and atom and averaged over about 0.1 eV, is highest (1.45) at +1.20 eV. Within 1.5 eV of the Fermi level it is lowest (0.29) at −1.05 eV."]}, "run_times": {"this_property": ["Our DFT code, r²SCAN single point with density of states (12 atoms, 8×8×8 k-mesh, 15×15×15 k-mesh for the density of states): 62 s on 16 vCPUs (AMD EPYC)."]}}